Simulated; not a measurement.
{"formula": "TcBr4", "space_group": "Pbca", "property": "magnetic ground state among collinear orders", "method": {"name": "r²SCAN+rVV10", "program": "dft", "known_error": "On insulators without a U in our tests, it told rightly whether a magnet has a net moment or is an antiferromagnet in 124 of 135, missed measured ordered moments by 0.4 μB on average, and gave an order to 9 of 22 that really have none. Its competing phases and elements may have used any of our builds. Put on one zero, their energies agreed within 0.13 meV per atom in nine of ten, but about one magnetic run in fifty ended in another state."}, "notes": ["The moments are spins alone, and a site's is that within a sphere whose radius is about 0.4 of its atom's shortest bond. That holds only a third to three quarters of a 4d or 5d ion's spin.", "A label such as Br1 counts that element's sites, in the structure's order.", "Without a U, the gap in r²SCAN+rVV10 of a compound with moments on an open d shell can be several times too narrow."], "caution": "Some of these results are doubtful; see the notes after them.", "values": {"magnetic_order": "antiferromagnetic", "kind_of_order_is_decided_in_this_method": true, "net_moment_μB_per_formula_unit": 0.0, "site_moments_μB": {"Tc": [1.97, -1.97], "Br1": [0.11, -0.11], "Br4": [0.11, -0.11]}, "list_of_orders": [{"order": "the ground state's order (spins opposed in half of the Tc–Tc pairs at 3.81 Å, all at 6.31 Å and all at 6.58 Å)", "energy_meV_per_magnetic_atom": -12.6}, {"order": "spins opposed in half of the Tc–Tc pairs at 3.81 Å, all at 6.31 Å and half at 6.58 Å", "energy_meV_per_magnetic_atom": -11.9}, {"order": "spins opposed in half of the Tc–Tc pairs at 3.81 Å, all at 6.31 Å and none at 6.58 Å", "energy_meV_per_magnetic_atom": -11.2}, {"order": "spins opposed in none of the Tc–Tc pairs at 3.81 Å, all at 6.31 Å and all at 6.58 Å", "energy_meV_per_magnetic_atom": -10.2}, {"order": "spins opposed in all of the Tc–Tc pairs at 3.81 Å, all at 6.31 Å and all at 6.58 Å", "energy_meV_per_magnetic_atom": -1.6}, {"order": "parallel spins", "energy_meV_per_magnetic_atom": 0}]}, "structure": {"cell": {"a": 6.346, "b": 12.217, "c": 14.816}, "sites": [["Tc", "8c", 0.0947, 0.1295, 0.1787], ["Br", "8c", 0.0567, 0.7496, 0.9315], ["Br", "8c", 0.0776, 0.7466, 0.1915], ["Br", "8c", 0.2329, 0.5122, 0.309], ["Br", "8c", 0.2461, 0.0081, 0.0687]], "relaxed_in": "r²SCAN+rVV10", "starting_structure": "a measured one from the Crystallography Open Database"}, "ground_state": {"method": "r²SCAN+rVV10", "program": "dft", "energy_above_hull_meV_per_atom": 0}, "notes_on_the_results": {"notes": ["By their coarse meshes of k-points, the list's energies can be several meV off.", "Spins are opposed in half of the Tc–Tc pairs at 3.81 Å.", "This is the lowest state found from 32 collinear starts. The list's distances and energies, per Tc, are from rougher runs with fewer k-points, on the structure relaxed from parallel spins. With the two compared states relaxed and with the full k-points, this state lies 13.0 meV per Tc below parallel spins. The list leaves out further states, from −8.5 up."]}}